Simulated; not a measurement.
{"series": "XPS lines: the O vacancy in a stack of SiO₂ on Si(111), by its depth at interface 2, Si(111) under SiO₂", "what_changes": "its depth. The atom with the hole differs too, as each member says", "about": "These values are gathered from the members' own records, and the series may have further members that aren't given here. A pair of members is compared in the methods that have both. The methods disagree on it if two put it in opposite orders, each by more than any stated margin, and it's otherwise too close to tell if one is within that margin. Signs are counted likewise. A percentage is null where the mean size is within the margin. Agreement between methods doesn't show that they're right.", "quantities": [{"quantity": "the change that the defect makes in an atom's O 1s binding energy, in eV, with the defect in charge 0", "methods_and_checks": ["XPS binding energies by ΔSCF in VASP 6.6.1, with plane waves to 420 eV and PAW potentials, in the screened hybrid HSE06, the meta-GGA r²SCAN and the GGA PBEsol, each self-consistent. A binding energy is the total energy with one core electron taken from one atom, less the ground state's, with the atoms held. The valence electrons relax about the hole. The hole is spherical and has no spin, and the other core electrons are frozen, so there are no multiplets, spin–orbit splittings, satellites or widths. The structures were relaxed beforehand in our DFT code's HSE06. The runs have the one k-point (¼, ¼, ¼). The electron leaves the cell, and the hole's periodic images are removed by this study's own solution of Komsa and Pasquarello's model, with the layers' calculated optical permittivities. That leaves a lone hole at its nearest interface, with the thick layer on each side going on for ever, and with any layer of under 8.5 Å between them as it is. No layer has free carriers. The defect has the lowest form that a search found near its site, from starts that were built by rule or proposed by learned potentials. It's named as it was built, and its bonds show what it became. Only a few of the added and near atoms have a hole. Most near ones were picked for a bond to an added atom or for the largest change of their potential in our DFT code, so they aren't typical. Each charge has the spin that a search for lower electronic states found in our DFT code, and keeps it with the hole. Of the charges that stayed at the defect, those given are up to three that HSE06 has lowest as the Fermi level crosses the gap of Si, with the one at its top, and the neutral one of a bare O vacancy. None under −4 was tried, and those over +4 only for some impurities and added protons. The defect's own images are removed by that model too, with static permittivities, and its cell is lined up with the clean stack at the far atoms. Each binding energy is calculated as a difference from the same line in a gas, and put on an absolute scale by the measured O 1s at 539.9 eV in H₂O (as given in Huang, J. Chem. Theory Comput., 20, 7990, 2024). A shift uses no measured value. The valence edge of Si is its bulk's, at the layer's middle in the clean stack, in each functional's own bands, and a crystal's includes spin–orbit coupling. Its distance from this cell's last filled level is our DFT code's, with r²SCAN's for PBEsol. A measurement from the Fermi level is higher by that level's height over the edge. Against measurements, this study's HSE06 values (r²SCAN's at metals) were off on average by 0.32 eV (28.4%) in 55 shifts of atoms at interfaces or defects (with the right sign in 50 of the 51 of 0.3 eV or more), 0.33 eV (12.1%) in 16 shifts between layers (with the right sign in 16 of the 16 of 0.3 eV or more) and 0.42 eV (42% of a typical shift of 1 eV) in 38 lines counted from another element's or from a metal's Fermi level. Our marks are 25% with nine right signs in ten for each of the first two groups, and 0.5 eV for the third. By those, the first misses. Without GeO₂'s values, whose miss led us to change Ge's PAW file, the first group was 0.29 eV (26.6%) off, and the first misses. 49 more measured values have no calculated one. A measured peak's assignment to a bonding is itself often inferred, and some were measured on another shell, as Ga's and Ge's 3d. Of the shifts in the first two groups, O's 12 were 0.50 eV (32.1%) off. As a test of the frozen core, HSE06's shifts between gas molecules were set against all-electron ΔSCF in PySCF: O 1s was, on average over 15 shifts, 0.02 eV (1%) off. Each value is one atom's, in one small model, and atoms of one bonding differ by a few tenths of an eV in a glass. The core is frozen but for the hole."], "members": [{"member": "a vacancy of O (built at O251), 5.6 Å into the amorphous SiO₂ from interface 2: O215, 2.6 Å from the defect's centre, with bonds to two Si", "HSE06": -0.33, "r²SCAN": -0.33, "PBEsol": -0.33}, {"member": "a vacancy of O (built at O194), 5.1 Å into the amorphous SiO₂ from interface 2: O268, 2.7 Å from the defect's centre, with bonds to two Si", "HSE06": 0.15, "r²SCAN": 0.15, "PBEsol": 0.12}, {"member": "a vacancy of O (built at O190), 3.8 Å into the amorphous SiO₂ from interface 2: O191, 2.8 Å from the defect's centre, with bonds to two Si", "HSE06": 0.1, "r²SCAN": 0.08, "PBEsol": 0.08}, {"member": "a vacancy of O (built at O272), 2.5 Å into the amorphous SiO₂ from interface 2: O268, 3.4 Å from the defect's centre, with bonds to two Si", "HSE06": 0.06, "r²SCAN": 0.05, "PBEsol": 0.05}, {"member": "a vacancy of O (built at O237), 2.2 Å into the amorphous SiO₂ from interface 2: O212, 2.6 Å from the defect's centre, with bonds to two Si", "HSE06": -0.37, "r²SCAN": -0.38, "PBEsol": -0.35}, {"member": "a vacancy of O (built at O198), 1.0 Å into the amorphous SiO₂ from interface 2: O222, 2.2 Å from the defect's centre, with bonds to two Si", "HSE06": -0.24, "r²SCAN": -0.23, "PBEsol": -0.24}], "agreement": {"margin": 0.1, "all methods": {"on_each_member's_sign": {"agree": 4, "disagree": 0, "too_close_to_tell": 2}, "on_each_pair's_order": {"agree": 10, "disagree": 0, "too_close_to_tell": 5}}, "r²SCAN against HSE06": {"on_each_member's_sign": {"agree": 4, "disagree": 0, "too_close_to_tell": 2}, "on_each_pair's_order": {"agree": 10, "disagree": 0, "too_close_to_tell": 5}, "mean_difference": -0.005, "mean_absolute_difference_as_percent_of_the_mean_size": 4.0, "mean_absolute_difference_in_changes_between_members_as_percent_of_their_mean_size": 4.5}, "PBEsol against HSE06": {"on_each_member's_sign": {"agree": 4, "disagree": 0, "too_close_to_tell": 2}, "on_each_pair's_order": {"agree": 10, "disagree": 0, "too_close_to_tell": 5}, "mean_difference": -0.00667, "mean_absolute_difference_as_percent_of_the_mean_size": 6.4, "mean_absolute_difference_in_changes_between_members_as_percent_of_their_mean_size": 7.6}}}, {"quantity": "the change that the defect makes in an atom's Si 2p binding energy, in eV, with the defect in charge 0", "methods_and_checks": ["XPS binding energies by ΔSCF in VASP 6.6.1, with plane waves to 420 eV and PAW potentials, in the screened hybrid HSE06, the meta-GGA r²SCAN and the GGA PBEsol, each self-consistent. A binding energy is the total energy with one core electron taken from one atom, less the ground state's, with the atoms held. The valence electrons relax about the hole. The hole is spherical and has no spin, and the other core electrons are frozen, so there are no multiplets, spin–orbit splittings, satellites or widths. The structures were relaxed beforehand in our DFT code's HSE06. The runs have the one k-point (¼, ¼, ¼). The electron leaves the cell, and the hole's periodic images are removed by this study's own solution of Komsa and Pasquarello's model, with the layers' calculated optical permittivities. That leaves a lone hole at its nearest interface, with the thick layer on each side going on for ever, and with any layer of under 8.5 Å between them as it is. No layer has free carriers. The defect has the lowest form that a search found near its site, from starts that were built by rule or proposed by learned potentials. It's named as it was built, and its bonds show what it became. Only a few of the added and near atoms have a hole. Most near ones were picked for a bond to an added atom or for the largest change of their potential in our DFT code, so they aren't typical. Each charge has the spin that a search for lower electronic states found in our DFT code, and keeps it with the hole. Of the charges that stayed at the defect, those given are up to three that HSE06 has lowest as the Fermi level crosses the gap of Si, with the one at its top, and the neutral one of a bare O vacancy. None under −4 was tried, and those over +4 only for some impurities and added protons. The defect's own images are removed by that model too, with static permittivities, and its cell is lined up with the clean stack at the far atoms. Each binding energy is calculated as a difference from the same line in a gas, and put on an absolute scale by the measured Si 2p at 107.3 eV in SiH₄ (as given in Ozaki, arXiv:1607.05544, 2016). A shift uses no measured value. The valence edge of Si is its bulk's, at the layer's middle in the clean stack, in each functional's own bands, and a crystal's includes spin–orbit coupling. Its distance from this cell's last filled level is our DFT code's, with r²SCAN's for PBEsol. A measurement from the Fermi level is higher by that level's height over the edge. Against measurements, this study's HSE06 values (r²SCAN's at metals) were off on average by 0.32 eV (28.4%) in 55 shifts of atoms at interfaces or defects (with the right sign in 50 of the 51 of 0.3 eV or more), 0.33 eV (12.1%) in 16 shifts between layers (with the right sign in 16 of the 16 of 0.3 eV or more) and 0.42 eV (42% of a typical shift of 1 eV) in 38 lines counted from another element's or from a metal's Fermi level. Our marks are 25% with nine right signs in ten for each of the first two groups, and 0.5 eV for the third. By those, the first misses. Without GeO₂'s values, whose miss led us to change Ge's PAW file, the first group was 0.29 eV (26.6%) off, and the first misses. 49 more measured values have no calculated one. A measured peak's assignment to a bonding is itself often inferred, and some were measured on another shell, as Ga's and Ge's 3d. Of the shifts in the first two groups, Si's 36 were 0.20 eV (10.8%) off. As a test of the frozen core, HSE06's shifts between gas molecules were set against all-electron ΔSCF in PySCF: Si 2p was, on average over 5 shifts, 0.26 eV (12%) too large. Each value is one atom's, in one small model, and atoms of one bonding differ by a few tenths of an eV in a glass. The core is frozen but for the hole."], "members": [{"member": "a vacancy of O (built at O251), 5.6 Å into the amorphous SiO₂ from interface 2: Si163, 1.2 Å from the defect's centre, with bonds to three O and one Si", "HSE06": -0.68, "r²SCAN": -0.74, "PBEsol": -0.65}, {"member": "a vacancy of O (built at O251), 5.6 Å into the amorphous SiO₂ from interface 2: Si167, 1.3 Å from the defect's centre, with bonds to three O and one Si", "HSE06": -0.73, "r²SCAN": -0.78, "PBEsol": -0.68}, {"member": "a vacancy of O (built at O194), 5.1 Å into the amorphous SiO₂ from interface 2: Si165, 1.4 Å from the defect's centre, with bonds to three O and one Si", "HSE06": -0.6, "r²SCAN": -0.65, "PBEsol": -0.56}, {"member": "a vacancy of O (built at O194), 5.1 Å into the amorphous SiO₂ from interface 2: Si167, 1.3 Å from the defect's centre, with bonds to three O and one Si", "HSE06": -0.61, "r²SCAN": -0.66, "PBEsol": -0.57}, {"member": "a vacancy of O (built at O190), 3.8 Å into the amorphous SiO₂ from interface 2: Si163, 1.4 Å from the defect's centre, with bonds to three O and one Si", "HSE06": -0.7, "r²SCAN": -0.76, "PBEsol": -0.68}, {"member": "a vacancy of O (built at O190), 3.8 Å into the amorphous SiO₂ from interface 2: Si188, 1.4 Å from the defect's centre, with bonds to three O and one Si", "HSE06": -0.52, "r²SCAN": -0.59, "PBEsol": -0.51}, {"member": "a vacancy of O (built at O272), 2.5 Å into the amorphous SiO₂ from interface 2: Si168, 1.2 Å from the defect's centre, with bonds to three O and one Si", "HSE06": -0.69, "r²SCAN": -0.74, "PBEsol": -0.64}, {"member": "a vacancy of O (built at O272), 2.5 Å into the amorphous SiO₂ from interface 2: Si170, 1.5 Å from the defect's centre, with bonds to three O and one Si", "HSE06": -0.64, "r²SCAN": -0.69, "PBEsol": -0.59}, {"member": "a vacancy of O (built at O237), 2.2 Å into the amorphous SiO₂ from interface 2: Si169, 1.3 Å from the defect's centre, with bonds to three O and one Si", "HSE06": -0.65, "r²SCAN": -0.7, "PBEsol": -0.61}, {"member": "a vacancy of O (built at O237), 2.2 Å into the amorphous SiO₂ from interface 2: Si177, 1.4 Å from the defect's centre, with bonds to three O and one Si", "HSE06": -0.72, "r²SCAN": -0.77, "PBEsol": -0.68}, {"member": "a vacancy of O (built at O198), 1.0 Å into the amorphous SiO₂ from interface 2: Si164, 1.2 Å from the defect's centre, with bonds to three O and one Si", "HSE06": -0.71, "r²SCAN": -0.76, "PBEsol": -0.68}, {"member": "a vacancy of O (built at O198), 1.0 Å into the amorphous SiO₂ from interface 2: Si8, 1.4 Å from the defect's centre, with bonds to four Si", "HSE06": -0.66, "r²SCAN": -0.69, "PBEsol": -0.59}], "agreement": {"margin": 0.1, "all methods": {"on_each_member's_sign": {"agree": 12, "disagree": 0}, "on_each_pair's_order": {"agree": 11, "disagree": 0, "too_close_to_tell": 55}}, "r²SCAN against HSE06": {"on_each_member's_sign": {"agree": 12, "disagree": 0}, "on_each_pair's_order": {"agree": 12, "disagree": 0, "too_close_to_tell": 54}, "mean_difference": -0.0517, "mean_absolute_difference_as_percent_of_the_mean_size": 7.8, "mean_absolute_difference_in_changes_between_members_as_percent_of_their_mean_size": null}, "PBEsol against HSE06": {"on_each_member's_sign": {"agree": 12, "disagree": 0}, "on_each_pair's_order": {"agree": 11, "disagree": 0, "too_close_to_tell": 55}, "mean_difference": 0.0392, "mean_absolute_difference_as_percent_of_the_mean_size": 5.9, "mean_absolute_difference_in_changes_between_members_as_percent_of_their_mean_size": null}}}]}